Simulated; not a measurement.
{"formula": "CsK2BiI6", "space_group": "R3", "property": "electric field gradients and quadrupole couplings", "method": {"name": "r²SCAN+rVV10", "program": "dft", "known_error": "In our tests on 74 crystals, 83 quadrupole couplings of various elements lay typically 10% from the measured ones, and within 25% four times in five, though small ones can be far off."}, "notes": ["The gradients are for atoms at rest. Vzz is the tensor's principal value of largest size. A coupling is the size of eQVzz/h, for the isotope's tabulated quadrupole moment Q (Stone, IAEA, INDC(NDS)-0833, 2021, and for Bi arXiv:2503.19488). A site's number counts its element's sites in the structure's order. The gradients are calculated with harder PAW data than usual, which can change the gradients at elements other than Bi by about a tenth.", "Spin–orbit coupling is left out, which can move the gradients at and beside Bi and I. In our tests it moved some heavy elements' by next to nothing, and Bi's in Bi₂Se₃ by over half.", "The remaining notes are on the crystal's structure and ground state.", "Without spin–orbit coupling, the gap in r²SCAN+rVV10 of a compound of Pb, Bi or Po can be far wider than the real one, as it is in PbTe and Bi₂Te₃.", "With spin–orbit coupling a gap in r²SCAN+rVV10 is usually too narrow, so it needn't be nearer the real one than the gap without."], "structure": {"cell": {"a": 8.717, "c": 22.582}, "sites": [["Cs", "3a", 0, 0, 0], ["K", "3a", 0, 0, 0.1978], ["K", "3a", 0, 0, 0.7248], ["Bi", "3a", 0, 0, 0.525], ["I", "9b", 0.05, 0.3614, 0.1134], ["I", "9b", 0.0813, 0.7118, 0.2762]], "relaxed_in": "r²SCAN+rVV10", "starting_structure": "a calculated one from the Alexandria database"}, "values": {"sites": {"Cs": {"Vzz_1e21_V_per_m2": 3.69, "asymmetry": 0.0, "isotope": "133Cs", "quadrupole_coupling_size_MHz": 0.306, "highest_NQR_line_MHz": 0.066}, "K1": {"Vzz_1e21_V_per_m2": 0.67, "asymmetry": 0.0, "isotope": "39K", "quadrupole_coupling_size_MHz": 0.97, "highest_NQR_line_MHz": 0.485}, "K2": {"Vzz_1e21_V_per_m2": 0.27, "asymmetry": 0.0, "isotope": "39K", "quadrupole_coupling_size_MHz": 0.397, "highest_NQR_line_MHz": 0.198}, "Bi": {"Vzz_1e21_V_per_m2": -1.2, "asymmetry": 0.0, "Vzz_axis": "along c", "isotope": "209Bi", "quadrupole_coupling_size_MHz": 12.3, "highest_NQR_line_MHz": 2.04}, "I1": {"Vzz_1e21_V_per_m2": 35.5, "asymmetry": 0.19, "isotope": "127I", "quadrupole_coupling_size_MHz": 590, "highest_NQR_line_MHz": 176}, "I2": {"Vzz_1e21_V_per_m2": 37.0, "asymmetry": 0.12, "isotope": "127I", "quadrupole_coupling_size_MHz": 616, "highest_NQR_line_MHz": 184}}}, "ground_state": {"method": "r²SCAN+rVV10", "program": "dft", "energy_above_hull_meV_per_atom": 63, "magnetic_order": "none"}, "notes_on_the_results": {"notes": ["By Löwdin's projections, Bi's p orbital along the axis of Vzz holds 0.75 electrons, and the two across it 0.75 each on average. These counts move charge from anions to cations, so they compare only between sites with like neighbours, and to about 0.03 electron. In our tests an imbalance of under 0.2 electron followed the gradient poorly."]}, "run_times": {"this_property": ["r²SCAN+rVV10 single point with electric field gradients (10 atoms, 98 k-points, 800 eV cutoff): 3.9 min on 4 vCPUs (Intel Xeon).", "r²SCAN+rVV10 single point (10 atoms, 98 k-points): 1.8 min on 4 vCPUs (Intel Xeon).", "Together these used 23 vCPU-minutes."]}}